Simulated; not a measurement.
{"formula": "Ag2CrTi2S6", "space_group": "C2/m", "property": "band gap and magnetic moments under pressure", "method": {"name": "r²SCAN, from cells of slightly less and more volume with the shape and atoms relaxed, at 0 K", "program": "dft", "known_error": "In our tests of r²SCAN on nine mostly stiff crystals without moments, the gap's dE/d ln V was on average 1.0 eV from the measured one and its dE/dP 7 meV per GPa, though a soft crystal's error per GPa can be many times that, and those tests say nothing of a magnet's slopes."}, "notes": ["The remaining notes are on the crystal's structure and ground state.", "r²SCAN can choose the wrong magnetic order, or give one to a crystal that really has none."], "caution": "Some of these results are doubtful; see the notes after them.", "structure": {"cell": {"a": 5.996, "b": 10.659, "c": 8.139, "beta": 125.48}, "sites": [["Ag", "4g", 0, 0.1456, 0], ["Cr", "2c", 0, 0, 0.5], ["Ti", "4h", 0, 0.3506, 0.5], ["S", "4i", 0.498, 0, 0.72], ["S", "8j", 0.0005, 0.1652, 0.3007]], "relaxed_in": "r²SCAN", "starting_structure": "a calculated one from the Alexandria database"}, "values": {"gap_slope_with_pressure_meV_per_GPa": -97.3, "gap_slope_with_log_volume_eV": 1.99, "least_direct_gap_slope_with_log_volume_eV": 2.17, "log_moment_slope_with_log_volume": 0.11, "hydrostatic_bulk_modulus_GPa": 20.4}, "ground_state": {"method": "r²SCAN", "program": "dft", "energy_above_hull_meV_per_atom": 39, "band_gap_eV": 0.26, "magnetic_order": "antiferromagnetic"}, "notes_on_the_results": {"notes": ["With 1% less and more volume (steps of 0.01 in ln V), and the shape and atoms relaxed, in the same magnetic order, the pressure changes by +0.22 and −0.19 GPa, which is a bulk modulus of 20.4 GPa. Each 1% of volume changes a by 0.12%, b by 0.10% and c by −0.41%, and the angles too.", "The r²SCAN gap changes by −22 meV when squeezed and by +18 meV when stretched, so dE/d ln V is 1.99 eV and dE/dP is −97.3 meV per GPa.", "The least direct gap changes by −23 meV when squeezed and by +21 meV when stretched, so its dE/d ln V is 2.17 eV and its dE/dP is −106.3 meV per GPa.", "The integral of the spin density's size, which is 0.41 μB per atom, changes by −0.11% when squeezed and by +0.10% when stretched, so d ln m/d ln V is 0.11.", "Its elastic constants didn't settle whether the structure is mechanically stable, and these results are for it with its symmetry kept.", "The remaining notes are on the crystal's structure and ground state.", "The crystal's relaxation moved far from the starting structure.", "Calculated moments can open a gap as narrow as this crystal's in one that is really a metal, as r²SCAN's do in TaSe₂, though a real gap may also be wider."]}, "run_times": {"this_property": ["r²SCAN relaxation in a fixed cell, 9 runs (22 atoms, 96 k-points, spin-polarised): from 40 s (2 steps) to 97 s (5 steps) on 16 vCPUs (AMD EPYC), summing to 9.7 min.", "r²SCAN single point with band energies, 3 runs (22 atoms, 96 k-points, spin-polarised): from 53 s (bands at 107 k-points) to 69 s (bands at 106 k-points) on 16 vCPUs (AMD EPYC), summing to 3.2 min.", "Together these used 3.4 vCPU-hours."]}}